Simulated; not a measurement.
{"formula": "C6H7Cl2N", "space_group": "P2_1/c", "property": "Bader charges", "method": {"name": "r²SCAN+rVV10, with Bader's analysis of the density", "program": "our DFT code", "known_error": "In our tests on over 100 crystals, our DFT code's and VASP's mean charges of an element differed by 0.01 e in the median, and by about 0.3 e at most, in perchlorates, where our DFT code's match a calculation with all the electrons."}, "notes": ["Sites are numbered by element in the order of the structure's list, and are given only where an element's atoms differ by 0.05 e or more.", "A Bader charge is not an oxidation state: in a salt it's usually smaller, and in an alloy it also counts how the atoms share the space.", "Our own script averages the atoms' charges, and gives any maximum of the density on a bond between two like atoms of a non-metal or metalloid to those atoms.", "The remaining notes are on the crystal's structure and ground state.", "In a crystal of molecules, the gap in r²SCAN+rVV10 was typically 35 to 45% narrower than by G₀W₀ in our tests."], "values": {"mean_charges_e": {"C": 0.18, "H": 0.19, "N": -1.38, "Cl": -0.52}, "charges_of_unlike_sites_e": {"C1": 0.1, "C2": 0.5, "C3": 0.0, "C4": -0.02, "C5": 0.48, "C6": 0.03, "H1": 0.13, "H2": 0.15, "H3": 0.12, "H4": 0.52, "H5": 0.12, "H6": 0.12, "H7": 0.17, "Cl1": -0.28, "Cl2": -0.76}, "mean_basin_volumes_Å3": {"C": 10.1, "H": 5.3, "N": 13.3, "Cl": 32.7}}, "structure": {"cell": {"a": 7.831, "b": 12.569, "c": 7.362, "beta": 100.93}, "sites": [["C", "4e", 0.0296, 0.1756, 0.3135], ["C", "4e", 0.1374, 0.7217, 0.2853], ["C", "4e", 0.1673, 0.6701, 0.8076], ["C", "4e", 0.3276, 0.6348, 0.9042], ["C", "4e", 0.4194, 0.6849, 0.4523], ["C", "4e", 0.4542, 0.708, 0.98], ["H", "4e", 0.0114, 0.114, 0.4122], ["H", "4e", 0.0641, 0.6151, 0.7514], ["H", "4e", 0.1147, 0.2379, 0.3812], ["H", "4e", 0.249, 0.5711, 0.3241], ["H", "4e", 0.3516, 0.5502, 0.9223], ["H", "4e", 0.4208, 0.1829, 0.4431], ["H", "4e", 0.4879, 0.1232, -0.006], ["N", "4e", 0.2652, 0.6535, 0.3563], ["Cl", "4e", 0.1413, 0.112, 0.1488], ["Cl", "4e", 0.2571, 0.0694, 0.7243]], "relaxed_in": "r²SCAN+rVV10", "starting_structure": "a measured one from the Crystallography Open Database"}, "ground_state": {"method": "r²SCAN+rVV10", "program": "our DFT code", "energy_above_hull_meV_per_atom": 195, "magnetic_order": "none"}, "notes_on_the_results": {"notes": ["The remaining notes are on the crystal's structure and ground state.", "Another structure of this formula, in space group P-1, made of separate Cl and C₆H₇NCl groups whose atoms are bonded differently, lies 7 meV per atom below the crystal."]}, "run_times": {"this_property": ["Our DFT code, r²SCAN+rVV10 single point with Bader charges (64 atoms, 60 k-points): 20 s on 16 vCPUs (AMD EPYC)."]}}